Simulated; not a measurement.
{"formula": "Ca4CoO6", "space_group": "R-3c", "property": "surface energy and band edges", "of": {"face": "(1 1 -2 0)", "termination": "2 Ca, with 2 O at 0.13 Å beneath it as cut"}, "method": {"name": "r²SCAN+U (U = 2.3 eV on Co) on a slab, with HSE06 for the band edges that are marked so", "program": "dft", "known_error": "Magnets with a gap are untested, and on ten faces of other crystals ionisation energies were on average 0.8 eV too low in r²SCAN and 0.4 eV off in HSE06, and up to 1.7 and 1.1 too low. No slab in those tests had a U."}, "notes": ["The slab was started in the crystal's magnetic order, and no other was tried at the face.", "The moments are sizes, for each element's outermost atoms, however deep those lie. Each is within a sphere whose radius is about 0.4 of its atom's shortest bond, so a change in that bond at the face changes the value by that alone.", "The cut breaks 27.5 Ca–O (2.42 to 2.60 Å) bonds per nm², for the two new faces together.", "The slab is bare and stoichiometric. A learned potential (PET-OMat) chose its cut and starting positions, from which r²SCAN+U relaxed it, with its middle held. A reconstruction may have been missed.", "The remaining notes are on the crystal's structure and ground state.", "In our tests on oxides, the gap in r²SCAN with a U missed measured ones by 0.5 eV on average, and was about as often too wide as too narrow.", "r²SCAN+U can choose the wrong magnetic order, or give one to a crystal that really has none."], "caution": "Some of these results are doubtful; see the notes after them.", "structure": {"cell": {"a": 9.114, "c": 11.065}, "sites": [["Ca", "6a", 0, 0, 0.25], ["Ca", "18e", 0.369, 0, 0.25], ["Co", "6b", 0, 0, 0], ["O", "36f", 0.0293, 0.1846, 0.4003]], "relaxed_in": "r²SCAN+U (U = 2.3 eV on Co)", "starting_structure": "a calculated one from the Alexandria database", "slab": {"atoms": 110, "thickness_A": 22.8, "surface_cell": {"a": 6.43, "b": 9.06, "gamma": 89.6}}}, "values": {"surface_energy_J_per_m2": 1.05, "ionisation_energy_eV": 4.32, "electron_affinity_eV": 2.5, "ionisation_energy_hse06_eV": 5.05, "electron_affinity_hse06_eV": 2.03, "gap_at_face_eV": 1.82, "tensile_surface_stress_averaged_over_directions_N_per_m": 0.3, "outer_atoms_move_out_from_slab_middle_A": {"Ca": -0.25}, "moment_within_spheres_of_topmost_atoms_μB": {"Co": 1.03}, "their_moment_within_spheres_in_the_crystal_μB": {"Co": 1.06}}, "ground_state": {"method": "r²SCAN+U", "program": "dft", "energy_above_hull_meV_per_atom": 20, "magnetic_order": "antiferromagnetic"}, "notes_on_the_results": {"notes": ["In HSE06 the crystal and the slab may have their open shells in different states, so its band edges are less sure.", "In the slab's middle, the orbitals that have a U started from the crystal's own filling. Near its faces they went on from a thinner slab's, which had started from that too. The free atoms were slightly shaken. Some or all of the outer Co ions ended in another filling than the crystal's. The outer ions' other fillings weren't searched, and one may lie lower."]}, "run_times": {"this_property": ["The learned potential PET-OMat, first guess at the structure, which DFT may not use (22 atoms): 14 s on 4 vCPUs (AMD EPYC).", "The learned potential PET-OMat, screening and relaxations of candidate slabs, 4 runs: from 48 s (at most 96 atoms, 1 face) to 3.6 min (at most 96 atoms, 10 faces) on 16 vCPUs, summing to 9.8 min.", "r²SCAN+U relaxation in a fixed cell, 11 runs (spin-polarised): from 43 s (22 atoms, 63 k-points, 5 steps) to 7.4 min (66 atoms, 4 k-points, cell with vacuum, 7 steps) on 16 vCPUs, summing to 35 min.", "r²SCAN+U single point, 16 runs (spin-polarised): from 15 s (22 atoms, 63 k-points) to 14 min (110 atoms, 9 k-points, cell with vacuum) on 16 vCPUs, summing to 68 min.", "r²SCAN+U single point with band energies, 4 runs (spin-polarised): from 12 s (22 atoms, 32 k-points, bands at 1 k-point) to 23 min (110 atoms, 12 k-points, bands at 17 k-points, cell with vacuum) on 16 vCPUs, summing to 38 min.", "HSE06 single point with band energies (22 atoms, 32 k-points, bands at 2 k-points, spin-polarised): 92 s on 16 vCPUs (AMD EPYC).", "HSE06 single point, with its SCF unconverged (66 atoms, 4 k-points, spin-polarised, cell with vacuum): 12 min on 16 vCPUs (AMD EPYC).", "HSE06 single point (66 atoms, 4 k-points, spin-polarised, cell with vacuum): 1.9 h on 16 vCPUs (AMD EPYC).", "r²SCAN+U relaxation in a fixed cell, with its SCF unconverged (88 atoms, 6 k-points, spin-polarised, cell with vacuum): 22 min on 16 vCPUs (Intel Xeon).", "r²SCAN+U relaxation in a fixed cell, unfinished (88 atoms, 6 k-points, spin-polarised, cell with vacuum): 5.0 h on 32 vCPUs (Intel Xeon).", "r²SCAN+U single point, with its SCF unconverged, 2 runs (110 atoms, 36 k-points, spin-polarised, cell with vacuum): 2.5 to 4.5 h each on 32 vCPUs (Intel Xeon).", "r²SCAN+U single point, out of memory (110 atoms, 36 k-points, spin-polarised, cell with vacuum): 25 s on 32 vCPUs (Intel Xeon).", "Together these used 465 vCPU-hours.", "These runs were for 6 cuts of its faces together."]}}